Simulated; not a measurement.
{"formula": "La8Sb3Te4S", "space_group": "R-3m", "property": "Bader charges", "method": {"name": "r²SCAN+rVV10, with Bader's analysis of the density", "program": "our DFT code", "known_error": "In our tests on over 100 crystals, our DFT code's and VASP's mean charges of an element differed by 0.01 e in the median, and by about 0.3 e at most, in perchlorates, where our DFT code's match a calculation with all the electrons."}, "notes": ["Sites are numbered by element in the order of the structure's list, and are given only where an element's atoms differ by 0.05 e or more.", "A Bader charge is not an oxidation state: in a salt it's usually smaller, and in an alloy it also counts how the atoms share the space.", "Our own script averages the atoms' charges, and gives any maximum of the density on a bond between two like atoms of a non-metal or metalloid to those atoms.", "Electrons between the atoms, as in an electride, count as an atom's unless the density has a maximum there.", "The values leave out spin–orbit coupling."], "structure": {"cell": {"a": 9.056, "c": 22.383}, "sites": [["La", "6c", 0, 0, 0.2476], ["La", "18h", 0.1605, 0.8395, 0.5778], ["Sb", "9d", 0.5, 0, 0.5], ["Te", "3a", 0, 0, 0], ["Te", "9e", 0.5, 0, 0], ["S", "3b", 0, 0, 0.5]], "relaxed_in": "r²SCAN+rVV10", "starting_structure": "a calculated one from the Alexandria database"}, "values": {"mean_charges_e": {"La": 1.54, "Sb": -1.72, "Te": -1.4, "S": -1.58}, "charges_of_unlike_sites_e": {"Te1": -1.36, "Te2": -1.42}, "mean_basin_volumes_Å3": {"La": 24.5, "Sb": 43.0, "Te": 43.2, "S": 31.9}}, "ground_state": {"method": "r²SCAN+rVV10", "program": "our DFT code", "energy_above_hull_meV_per_atom": 27, "magnetic_order": "none"}, "run_times": {"this_property": ["Our DFT code, r²SCAN+rVV10 single point with Bader charges (16 atoms, 432 k-points): 64 s on 16 vCPUs (Intel Xeon)."]}}